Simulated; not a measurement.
{"formula": "Sc4PdPt2Zn", "space_group": "R-3m", "property": "electric field gradients and quadrupole couplings", "method": {"name": "r²SCAN", "program": "our DFT code", "known_error": "These runs use's own PAW data, which differ from the ground state's."}, "notes": ["The gradients are for atoms at rest. Vzz is the tensor's principal value of largest size. A coupling is the size of eQVzz/h, for the isotope's tabulated quadrupole moment Q (Stone, IAEA, INDC(NDS)-0833, 2021). A site's number counts its element's sites in the structure's order.", "Spin–orbit coupling is left out, which can move the gradients at and beside Pt. In our tests it moved some heavy elements' by next to nothing, and Bi's in Bi₂Se₃ by over half.", "We haven't compared a gradient at Pt with measurement, so the known error doesn't cover it."], "caution": "Some of these results are doubtful; see the notes after them.", "structure": {"cell": {"a": 4.657, "c": 22.803}, "sites": [["Sc", "6c", 0, 0, 0.124], ["Sc", "6c", 0, 0, 0.374], ["Pd", "3a", 0, 0, 0], ["Pt", "6c", 0, 0, 0.2486], ["Zn", "3b", 0, 0, 0.5]], "relaxed_in": "r²SCAN", "starting_structure": "a calculated one from the Alexandria database"}, "values": {"sites": {"Sc1": {"Vzz_1e21_V_per_m2": -0.57, "asymmetry": 0.0, "isotope": "45Sc", "quadrupole_coupling_size_MHz": 3.01, "highest_NQR_line_MHz": 0.645}, "Sc2": {"Vzz_1e21_V_per_m2": 0.69, "asymmetry": 0.0, "isotope": "45Sc", "quadrupole_coupling_size_MHz": 3.7, "highest_NQR_line_MHz": 0.792}, "Pd": {"Vzz_1e21_V_per_m2": -0.24, "asymmetry": 0.0, "isotope": "105Pd", "quadrupole_coupling_size_MHz": 3.77, "highest_NQR_line_MHz": 1.13}, "Pt": {"Vzz_1e21_V_per_m2": 1.73, "asymmetry": 0.0, "Vzz_axis": "along c (towards a neighbouring Sc)"}, "Zn": {"Vzz_1e21_V_per_m2": -0.22, "asymmetry": 0.0, "isotope": "67Zn", "quadrupole_coupling_size_MHz": 0.652, "highest_NQR_line_MHz": 0.196}}}, "ground_state": {"method": "r²SCAN", "program": "our DFT code", "energy_above_hull_meV_per_atom": 3, "magnetic_order": "none"}, "notes_on_the_results": {"notes": ["At Pt, a coarser mesh of k-points changes the gradient by 10%.", "By Löwdin's projections in our DFT code, Pt's d orbitals hold 9.02 electrons, and dxy + dx²−y² − (dxz + dyz)/2 − dz² is 0.00, with z along the axis of Vzz. These counts move charge from anions to cations, so they compare only between sites with like neighbours, and to about 0.03 electron. A positive imbalance makes Vzz more positive, but uneven p orbitals, which aren't counted, often outweigh it.", "The gradient at Pd and Pt is what is left of large parts that cancel. In our repeats of gradients over 0.3 × 10²¹ V/m² that passed our other checks, our DFT code's and VASP's sizes differed by over a quarter at 3 of 36 sites of Pd.", "At Sc1, Sc2, Pd and Zn, a coarser mesh of k-points may change the gradient by up to a quarter, or by 0.04 × 10²¹ V/m² where it is small."]}, "run_times": {"this_property": ["Our DFT code, r²SCAN single point with electric field gradients (8 atoms, 2,916 k-points): 59 s on 4 vCPUs (Intel Xeon).", "Our DFT code, r²SCAN single point with electric field gradients on a coarser k-mesh as a check (8 atoms, 1,372 k-points): 64 s on 4 vCPUs (Intel Xeon).", "Our DFT code, r²SCAN single point (8 atoms, 784 k-points): 20 s on 4 vCPUs (AMD EPYC).", "Together these used 9.5 vCPU-minutes."]}}